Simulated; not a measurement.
{"material": "amorphous Ta₂O₅ on monolayer WS₂", "family": "amorphous insulators on monolayer channels", "design": {"channel": "WS2", "host": "Ta", "guest": null, "share": 0.4, "nitrogen": 0}, "what": "one periodic stack of amorphous Ta₂O₅ and monolayer WS₂, with two interfaces", "formula": "Ta30W12H8O79S24", "method": "A stack is periodic, with one perfect trigonal prismatic sheet of 12 formula units between the two faces of a film of the insulator. The film was melted and quenched alone by the learned potential PET-MAD, with every mass set to 25 u, and four hydrogens on each face, which extra anions balance (two H₂O in an oxide). Restraints kept it within 21 Å, the anions apart, and each hydrogen on an anion near its face. That potential, with D3's dispersion, laid the sheet on the film and set the stack's height. Then r²SCAN+rVV10 relaxed its atoms for up to about eight steps at Γ, and r²SCAN at one other k-point lined up the sheet and the film's middle by the potentials at their atoms. The insulator's edges are medians over 6 cells of the glass alone, which PET-MAD quenched and r²SCAN relaxed. They are from PBE0 with 1/ε∞ of exact exchange, in one snapshot of PET-MAD's zero-point and 300 K vibrations. The sheet is cut from the 2H crystal, as r²SCAN+rVV10 relaxes that. Its edges are the free sheet's in HSE06, each moved as spin–orbit coupling moves r²SCAN's. The code is our DFT code, but for the crystal, the spin–orbit shifts and the glass's ε∞, which are VASP's.", "check_against_measurements": {"summary": "This method failed its check, against 20 barriers for holes by photoemission on MoS₂ and WS₂ of one or more layers. A change of insulator was 1.31 eV off (root mean square), where 0.5 was allowed and predicting no change gives 1.28. The values were 1.0 eV off, and the worst, one each of TiO₂ and ZnO, 2.5 eV. Three changes of channel on silica were 0.95 eV off, against 0.57. Six conduction edges by internal photoemission were from 0.4 eV too low to 1.4 eV too high. These figures are from before hydrogen was tethered to the anions in the melt. The channel's gap, which the barrier for electrons subtracts, is unchecked, as are the density, the permittivity and the bonds.", "properties": {}}, "caveats": ["The barriers rest on the dipoles of the film's faces, which the potential and the assumed amount of hydrogen set, and the standard errors leave that out. The potential feels no long-range field, and nothing keeps a film unpolarised. So a stack's barriers are for the film's middle, between faces whose own can differ by 2 eV. An insulator that is grown on a sheet may meet it quite differently, and its screening of the sheet's gap isn't included.", "A stack has a gap if r²SCAN gives it over 0.3 eV at its one k-point. The others are averaged in, and the mean is unsound if they are the majority.", "By our own rule, a cell is partly crystallised if its cations' strongest Bragg peak is over half a perfect crystal's. Glassy ones have 0.15 to 0.4 of it, and some lie between.", "The hybrid's gaps of these glasses can miss those of real films by about 2 eV either way. Silica's is 9.9 eV against a measured 8.9 (Afanas'ev and Stesmans, 2000).", "The quick quench leaves defects in some films, such as molecules of water, or silicon with under four anions."], "this_stack": {"electron_barrier_ev": 1.058, "hole_barrier_ev": 2.532, "r2scan_gap_at_one_k_point_ev": 2.475}, "mean_of_all_stacks": {"electron_barrier_ev": 0.721, "hole_barrier_ev": 2.868, "percent_with_a_gap": 100.0}, "partly_crystallised": false, "strongest_bragg_peak_of_the_cations": 0.247, "closest_pair_across_without_hydrogen": {"atoms": "S–O", "angstrom": 3.07}, "hydrogens_on_no_anion": 0, "oxygens_with_two_or_more_hydrogens": 1, "quench_ps": 14.4, "structure_from_learned_potential": {"lattice_angstrom": [[10.97, 0.0, 0.0], [-5.485, 9.5, 0.0], [0.0, 0.0, 26.246]], "sites_fractional": [["W", 0.1701, 0.6809, 0.0548], ["S", 0.8365, 0.3476, 0.9946], ["S", 0.8354, 0.3483, 0.113], ["W", 0.3365, 0.015, 0.0553], ["S", 0.0038, 0.6819, 0.9957], ["S", 0.0027, 0.6805, 0.114], ["W", 0.169, 0.1819, 0.0558], ["S", 0.8376, 0.8484, 0.9954], ["S", 0.8362, 0.8481, 0.1145], ["W", 0.3357, 0.5144, 0.0549], ["S", 0.0034, 0.1812, 0.9953], ["S", 0.0019, 0.1824, 0.1146], ["W", 0.5036, 0.8483, 0.0549], ["S", 0.1698, 0.5149, 0.995], ["S", 0.1689, 0.5144, 0.1141], ["W", 0.5029, 0.348, 0.055], ["S", 0.1705, 0.0167, 0.9967], ["S", 0.17, 0.0148, 0.115], ["W", 0.6701, 0.6813, 0.0547], ["S", 0.3356, 0.3473, 0.9957], ["S", 0.3367, 0.349, 0.1147], ["W", 0.8365, 0.0148, 0.0549], ["S", 0.5028, 0.6809, 0.9955], ["S", 0.5031, 0.6817, 0.1141], ["W", 0.6695, 0.1807, 0.0544], ["S", 0.3361, 0.8486, 0.9956], ["S", 0.3366, 0.8478, 0.1143], ["W", 0.8353, 0.5141, 0.0541], ["S", 0.502, 0.1809, 0.9955], ["S", 0.5038, 0.1815, 0.1142], ["W", 0.0031, 0.8486, 0.0553], ["S", 0.6684, 0.514, 0.995], ["S", 0.6699, 0.5146, 0.1141], ["W", 0.0029, 0.3479, 0.0543], ["S", 0.6698, 0.014, 0.995], ["S", 0.6696, 0.0151, 0.1142], ["O", 0.6671, 0.026, 0.4158], ["O", 0.7403, 0.3864, 0.5461], ["Ta", 0.6179, 0.1861, 0.5716], ["O", 0.9831, 0.3862, 0.2166], ["Ta", 0.8582, 0.2569, 0.266], ["Ta", 0.2071, 0.7306, 0.7613], ["O", 0.902, 0.9917, 0.6105], ["O", 0.9753, 0.8138, 0.6547], ["Ta", 0.7563, 0.9197, 0.4354], ["O", 0.9063, 0.8814, 0.7435], ["Ta", 0.9184, 0.1092, 0.5572], ["Ta", 0.57, 0.0964, 0.3728], ["Ta", 0.7763, 0.7996, 0.8031], ["O", 0.5477, 0.1623, 0.7827], ["Ta", 0.1442, 0.8403, 0.5155], ["Ta", 0.5653, 0.313, 0.2791], ["O", 0.1527, 0.0975, 0.6931], ["O", 0.86, 0.8476, 0.4001], ["O", 0.5245, 0.2144, 0.4082], ["O", 0.7258, 0.4941, 0.2932], ["Ta", 0.0011, 0.3225, 0.7164], ["Ta", 0.4139, 0.2235, 0.7876], ["O", 0.6493, 0.5762, 0.5054], ["Ta", 0.0636, 0.4667, 0.5885], ["Ta", 0.9606, 0.2779, 0.3792], ["O", 0.4447, 0.7715, 0.6538], ["O", 0.9299, 0.0946, 0.3948], ["O", 0.2517, 0.5737, 0.5963], ["O", 0.5193, 0.383, 0.8277], ["O", 0.4519, 0.7901, 0.8855], ["O", 0.1836, 0.6318, 0.3824], ["O", 0.9264, 0.9664, 0.8394], ["O", 0.8095, 0.5486, 0.6976], ["O", 0.249, 0.9352, 0.4563], ["O", 0.1424, 0.8474, 0.7811], ["Ta", 0.7822, 0.5741, 0.5466], ["O", 0.4907, 0.4744, 0.6715], ["O", 0.6051, 0.0192, 0.6995], ["O", 0.9426, 0.7396, 0.5205], ["Ta", 0.4103, 0.7787, 0.5846], ["O", 0.0436, 0.4571, 0.5165], ["Ta", 0.9625, 0.9794, 0.6817], ["O", 0.307, 0.5942, 0.4726], ["Ta", 0.1191, 0.5181, 0.4483], ["Ta", 0.3081, 0.2933, 0.6801], ["O", 0.9998, 0.4606, 0.6628], ["O", 0.443, 0.4598, 0.4257], ["O", 0.0085, 0.2793, 0.5992], ["O", 0.8313, 0.9756, 0.4995], ["O", 0.2497, 0.7825, 0.5529], ["Ta", 0.6201, 0.1878, 0.7127], ["O", 0.7321, 0.609, 0.6103], ["O", 0.6087, 0.6821, 0.8446], ["Ta", 0.4727, 0.5273, 0.8023], ["Ta", 0.2116, 0.8096, 0.3984], ["O", 0.5085, 0.7185, 0.5452], ["O", 0.6841, 0.787, 0.6794], ["O", 0.1217, 0.8787, 0.8975], ["O", 0.8078, 0.2922, 0.7292], ["O", 0.1556, 0.7275, 0.6913], ["Ta", 0.1319, 0.4504, 0.8276], ["Ta", 0.6723, 0.6104, 0.6817], ["O", 0.9023, 0.7318, 0.8259], ["Ta", 0.3847, 0.2798, 0.4012], ["O", 0.0861, 0.5233, 0.7614], ["O", 0.7076, 0.2789, 0.2444], ["O", 0.3035, 0.2541, 0.6119], ["O", 0.2464, 0.0954, 0.8205], ["O", 0.3125, 0.2007, 0.4656], ["O", 0.9768, 0.5949, 0.5909], ["O", 0.3967, 0.8493, 0.7539], ["O", 0.228, 0.6688, 0.8325], ["O", 0.4657, 0.3427, 0.3314], ["O", 0.6626, 0.6178, 0.7579], ["O", 0.1818, 0.0031, 0.5488], ["O", 0.7637, 0.2002, 0.3388], ["O", 0.3752, 0.4154, 0.5279], ["O", 0.1006, 0.8586, 0.3596], ["O", 0.5122, 0.98, 0.5797], ["O", 0.1831, 0.3628, 0.6874], ["O", 0.0185, 0.3382, 0.3121], ["Ta", 0.9771, 0.6436, 0.6606], ["O", 0.1374, 0.3711, 0.4115], ["O", 0.3539, 0.3525, 0.7578], ["O", 0.923, 0.131, 0.6974], ["O", 0.8316, 0.0836, 0.2459], ["O", 0.3139, 0.4743, 0.8449], ["Ta", 0.5413, 0.8214, 0.7196], ["O", 0.0234, 0.4034, 0.8805], ["O", 0.096, 0.6856, 0.4583], ["Ta", 0.0668, 0.9134, 0.8345], ["O", 0.6784, 0.8879, 0.7727], ["O", 0.402, 0.9184, 0.3755], ["O", 0.4346, 0.6358, 0.7529], ["O", 0.4412, 0.217, 0.711], ["Ta", 0.4708, 0.5787, 0.4868], ["O", 0.4629, 0.1937, 0.5457], ["O", 0.77, 0.1555, 0.549], ["O", 0.2057, 0.1559, 0.371], ["O", 0.4644, 0.3093, 0.2206], ["O", 0.5951, 0.7501, 0.4446], ["O", 0.9193, 0.3901, 0.4205], ["O", 0.9689, 0.9901, 0.2992], ["O", 0.0977, 0.1817, 0.5278], ["O", 0.5093, 0.1318, 0.3089], ["Ta", 0.2908, 0.2133, 0.5371], ["Ta", 0.0239, 0.9871, 0.3615], ["O", 0.0459, 0.2886, 0.7832], ["O", 0.633, 0.2384, 0.64], ["H", 0.9494, 0.4237, 0.1905], ["H", 0.8823, 0.0383, 0.2621], ["H", 0.717, 0.5544, 0.3177], ["H", 0.3838, 0.3202, 0.215], ["H", 0.5167, 0.7637, 0.8701], ["H", 0.4398, 0.7529, 0.9197], ["H", 0.0694, 0.7962, 0.9187], ["H", 0.3152, 0.7206, 0.855]]}, "structure_after_r2scan": {"lattice_angstrom": [[10.97, 0.0, 0.0], [-5.485, 9.5, 0.0], [0.0, 0.0, 26.246]], "sites_fractional": [["W", 0.1706, 0.7065, 0.0496], ["S", 0.8365, 0.3733, 0.989], ["S", 0.8359, 0.3736, 0.1083], ["W", 0.3368, 0.0407, 0.0494], ["S", 0.0031, 0.7061, 0.9904], ["S", 0.0028, 0.7065, 0.1089], ["W", 0.1698, 0.2073, 0.0495], ["S", 0.8371, 0.8735, 0.9893], ["S", 0.837, 0.8741, 0.1091], ["W", 0.3364, 0.5401, 0.0496], ["S", 0.0037, 0.2072, 0.9891], ["S", 0.0028, 0.2069, 0.1089], ["W", 0.5038, 0.8739, 0.0496], ["S", 0.1709, 0.5407, 0.9894], ["S", 0.1696, 0.5396, 0.1093], ["W", 0.5034, 0.3735, 0.0492], ["S", 0.1703, 0.0419, 0.9899], ["S", 0.1702, 0.0407, 0.1094], ["W", 0.6708, 0.7069, 0.0494], ["S", 0.3365, 0.3737, 0.9896], ["S", 0.337, 0.3735, 0.1093], ["W", 0.8369, 0.0403, 0.0491], ["S", 0.5035, 0.7063, 0.99], ["S", 0.504, 0.7071, 0.1092], ["W", 0.6697, 0.2064, 0.0488], ["S", 0.3367, 0.8736, 0.9899], ["S", 0.337, 0.874, 0.1093], ["W", 0.8354, 0.5395, 0.049], ["S", 0.5029, 0.2068, 0.9892], ["S", 0.504, 0.2068, 0.1089], ["W", 0.0037, 0.8745, 0.0494], ["S", 0.6694, 0.54, 0.9892], ["S", 0.6698, 0.5398, 0.1092], ["W", 0.0035, 0.3737, 0.0489], ["S", 0.6699, 0.0397, 0.9893], ["S", 0.6707, 0.0408, 0.1091], ["O", 0.6714, 0.0105, 0.4196], ["O", 0.7483, 0.3806, 0.5485], ["Ta", 0.6226, 0.1806, 0.5756], ["O", 0.9623, 0.3459, 0.2125], ["Ta", 0.848, 0.227, 0.2654], ["Ta", 0.2027, 0.7287, 0.758], ["O", 0.9056, 0.9871, 0.6142], ["O", 0.9733, 0.8104, 0.662], ["Ta", 0.7661, 0.9093, 0.4396], ["O", 0.9163, 0.8954, 0.7518], ["Ta", 0.9246, 0.1052, 0.5613], ["Ta", 0.5686, 0.0764, 0.3772], ["Ta", 0.7745, 0.7999, 0.8092], ["O", 0.5463, 0.1617, 0.7855], ["Ta", 0.1392, 0.831, 0.5164], ["Ta", 0.5566, 0.2796, 0.2804], ["O", 0.1523, 0.1013, 0.695], ["O", 0.8768, 0.8392, 0.4069], ["O", 0.5311, 0.1992, 0.4128], ["O", 0.7265, 0.4576, 0.2898], ["Ta", 0.9997, 0.3206, 0.7171], ["Ta", 0.4123, 0.2232, 0.79], ["O", 0.6443, 0.564, 0.514], ["Ta", 0.0656, 0.4616, 0.589], ["Ta", 0.9545, 0.2599, 0.3794], ["O", 0.4562, 0.7662, 0.6544], ["O", 0.9319, 0.0806, 0.3969], ["O", 0.2519, 0.5739, 0.5994], ["O", 0.5106, 0.3802, 0.8326], ["O", 0.4482, 0.8122, 0.8782], ["O", 0.1657, 0.6119, 0.382], ["O", 0.9205, 0.9555, 0.8479], ["O", 0.8138, 0.5462, 0.7049], ["O", 0.2111, 0.9228, 0.4536], ["O", 0.1382, 0.846, 0.7774], ["Ta", 0.7867, 0.5665, 0.5501], ["O", 0.4976, 0.477, 0.6739], ["O", 0.6092, 0.0176, 0.7025], ["O", 0.9378, 0.7323, 0.5193], ["Ta", 0.4129, 0.7742, 0.5852], ["O", 0.05, 0.4427, 0.5172], ["Ta", 0.9612, 0.9756, 0.6865], ["O", 0.3095, 0.5806, 0.4686], ["Ta", 0.118, 0.5009, 0.4478], ["Ta", 0.3106, 0.2949, 0.6823], ["O", 0.9885, 0.4519, 0.6615], ["O", 0.4484, 0.446, 0.4283], ["O", 0.0207, 0.2769, 0.6021], ["O", 0.8327, 0.9677, 0.5042], ["O", 0.2628, 0.7838, 0.5492], ["Ta", 0.6202, 0.1851, 0.716], ["O", 0.7545, 0.6003, 0.6175], ["O", 0.6045, 0.6824, 0.8488], ["Ta", 0.4692, 0.5265, 0.8067], ["Ta", 0.2042, 0.793, 0.3996], ["O", 0.5048, 0.7119, 0.5441], ["O", 0.6984, 0.7897, 0.684], ["O", 0.1343, 0.8719, 0.8921], ["O", 0.8072, 0.2903, 0.7323], ["O", 0.1505, 0.7198, 0.6877], ["Ta", 0.1272, 0.4541, 0.8275], ["Ta", 0.6787, 0.6093, 0.6881], ["O", 0.9003, 0.7262, 0.825], ["Ta", 0.3914, 0.2659, 0.4042], ["O", 0.0834, 0.5215, 0.7594], ["O", 0.6868, 0.2324, 0.2452], ["O", 0.3085, 0.2551, 0.6143], ["O", 0.2398, 0.0933, 0.8192], ["O", 0.3244, 0.1921, 0.4698], ["O", 0.9889, 0.5992, 0.5887], ["O", 0.3925, 0.8471, 0.7501], ["O", 0.224, 0.6716, 0.8298], ["O", 0.477, 0.3261, 0.3356], ["O", 0.6604, 0.6148, 0.7624], ["O", 0.1866, 0.9939, 0.5519], ["O", 0.7566, 0.1785, 0.3406], ["O", 0.3694, 0.4055, 0.5285], ["O", 0.1041, 0.8434, 0.3555], ["O", 0.5181, 0.9766, 0.583], ["O", 0.1858, 0.3653, 0.6895], ["O", 0.0069, 0.3188, 0.3116], ["Ta", 0.968, 0.6346, 0.6598], ["O", 0.1363, 0.3574, 0.4086], ["O", 0.3578, 0.356, 0.7597], ["O", 0.9226, 0.1308, 0.6984], ["O", 0.8263, 0.0536, 0.2499], ["O", 0.3075, 0.4754, 0.8467], ["Ta", 0.542, 0.8189, 0.7213], ["O", 0.016, 0.4105, 0.8794], ["O", 0.1055, 0.6729, 0.4619], ["Ta", 0.065, 0.909, 0.8332], ["O", 0.6769, 0.8835, 0.7756], ["O", 0.3993, 0.8979, 0.3857], ["O", 0.4344, 0.6365, 0.7563], ["O", 0.4421, 0.2178, 0.7135], ["Ta", 0.4711, 0.568, 0.4876], ["O", 0.4689, 0.192, 0.5508], ["O", 0.7782, 0.1535, 0.5539], ["O", 0.2112, 0.1429, 0.3751], ["O", 0.4434, 0.2735, 0.2255], ["O", 0.6068, 0.7356, 0.4465], ["O", 0.916, 0.3702, 0.423], ["O", 0.9707, 0.9763, 0.3027], ["O", 0.1009, 0.1701, 0.53], ["O", 0.4963, 0.1009, 0.3144], ["Ta", 0.294, 0.2048, 0.5404], ["Ta", 0.031, 0.9731, 0.3643], ["O", 0.0431, 0.2887, 0.7843], ["O", 0.6372, 0.2368, 0.6431], ["H", 0.938, 0.3973, 0.1887], ["H", 0.8828, 0.0149, 0.2674], ["H", 0.725, 0.525, 0.3129], ["H", 0.3726, 0.3003, 0.2228], ["H", 0.5122, 0.7775, 0.8693], ["H", 0.4342, 0.797, 0.9145], ["H", 0.0804, 0.7933, 0.9151], ["H", 0.3133, 0.7311, 0.8515]]}, "definitions": "The barrier for holes is the channel's valence edge less the insulator's, and that for electrons is the insulator's conduction edge less the channel's. By our own rule, the glass's valence edge passes over one filled level for every 20 anions, which in oxides usually puts it 0.2 to 0.7 eV under the highest, and with nitrogen can put it further. Its conduction edge passes over up to as many empty levels that are spread over fewer than ten atoms.", "run_times": ["r²SCAN and HSE06 on the channel in our DFT code, 2 runs (3 to 12 atoms): 22 to 28 s each on 16 vCPUs (AMD EPYC, Intel Xeon).", "melt, quench and vibrations of the glass with PET-MAD, 6 runs (98 atoms): 900 to 1,981 s each on 4 vCPUs (AMD EPYC, Intel Xeon).", "r²SCAN relaxation of the glass in our DFT code, 6 runs (98 atoms): 135 to 507 s each on 16 vCPUs (AMD EPYC, Intel Xeon).", "levels of the glass in our DFT code, once with HSE06 and twice with dielectric-dependent PBE0, 6 runs (98 atoms): 205 to 414 s each on 16 vCPUs (AMD EPYC).", "melt and quench of the film with PET-MAD, 16 runs (117 atoms): 723 to 2,313 s each on 4 vCPUs (AMD EPYC, Intel Xeon).", "relaxation of the sheet on the film with PET-MAD and D3, 16 runs (153 atoms): 281 to 653 s each on 4 vCPUs (AMD EPYC, Intel Xeon).", "r²SCAN+rVV10 relaxation of the stack in our DFT code, 16 runs (153 atoms): 56 to 257 s each on 16 vCPUs (AMD EPYC, Intel Xeon)."]}